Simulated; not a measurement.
{"reaction": "BMe2(Me-amd) → BMe(Me-amd) + Me", "what": "Loss of Me from (N,N'-dimethylacetamidinato)dimethylborane as a radical, in the gas", "ligands": {"Me": "methyl", "Me-amd": "N,N'-dimethylacetamidinato"}, "about": "Each species is calculated as one uncharged molecule in vacuum, in its lowest form found, whatever its form in a real solid, liquid or vapour. Molecules are chosen to fill series, and some have never been made.", "series": ["Loss of Me from MMe2(Me-amd) as a radical, in the gas", "Loss of Me from BMe2Z as a radical, in the gas"], "method": {"program": "The DFT code, in Gaussian basis sets, with all electrons and scalar relativity (X2C).", "structures": "Shapes, conformers and spins were searched with the learned potential OrbMol-v2. The lowest few of each spin were then relaxed in PBE0-D3(BJ), which also gave the harmonic vibrations. That used x2c-TZVPPall on C and H, and the energies' basis on other atoms.", "energies": "Single points on those structures, each with a search for lower electronic states, in x2c-TZVPPall (quadruple zeta from K on) with added diffuse functions, and with no counterpoise correction. Open shells are unrestricted, and so is a singlet where that lowers it. Each species has the spin that is lowest in ωB97M-V, which is the main method. ωB97M(2) is a double hybrid.", "CCSD(T)": "On restricted Hartree–Fock orbitals, in x2c-TZVPPall, plus MP2's change on going to x2c-QZVPPall with added diffuse functions. Hf to Hg instead have cc-pwCVTZ-PP and cc-pwCVQZ-PP, with core potentials. The valence is correlated, with any shells just under it, and the rest is frozen. It isn't extrapolated to a complete basis.", "thermal_terms": "An ideal gas at 1 bar, of rigid rotors with PBE0-D3(BJ)'s unscaled harmonic vibrations. The entropy of modes under about 100 cm⁻¹ is damped by Grimme's formula. Only one conformer counts, so entropies and free energies of floppy molecules are rough. All the methods share these terms, and the spin–orbit shift.", "charges_and_bond_orders": "Intrinsic charges and spin populations come from the DFT code's own form of intrinsic atomic orbitals, and bond orders are Wiberg–Mayer indices in similar orbitals.", "spin_orbit_coupling": "Only degenerate radicals' first-order lowering is counted, from their PBE0 orbitals, or for a free atom from the DFT code's built-in PBE atom."}, "check_against_measurements": "This reaction counts as unchecked, as the check had too few cases like it. On 36 measured main-group bond enthalpies (nearly all to H, halogens or alkyls, and none of them to Ga or In), ωB97M-V is off by a mean of 10 kJ/mol (3.1%), and passes the marks that were set beforehand.", "check_of_the_search": "Of 139 random reactions that were searched again, with 2.5 times the effort and other random starts, 0 of 263 species and 2 of 32 saddles came out over 4 kJ/mol lower. The largest fall in a barrier was 41 kJ/mol (13%). The reaction enthalpies moved by a mean of 0.1 kJ/mol (0.04%). That leaves out 1 whose repeat hadn't ended.", "products_less_reactants": {"enthalpy_at_298_K_kJ_per_mol": {"ωB97M-V": 338.7, "PBE0-D3(BJ)": 326.1, "r²SCAN-D4": 310.1, "ωB97M(2)": 344.5, "CCSD(T)": 337.2}, "agreement": "The 5 values agree on its sign. They span 34 kJ/mol, or 10% of ωB97M-V's.", "its_parts_kJ_per_mol": {"ωB97M-V electronic energy": 356.6, "spin–orbit shift": 0.0, "PBE0-D3(BJ) zero-point energy": -23.5, "heating to 298 K": 5.6}, "PBE0-D3(BJ)_entropy_at_298_K_J_per_mol_K": 174, "ωB97M-V_Gibbs_energy_at_1_bar_kJ_per_mol": {"298 K": 287, "500 K": 251, "700 K": 215}, "D3(BJ)_dispersion's_part_of_PBE0's_value_kJ_per_mol": 11.5}, "the_broken_bond_in_PBE0-D3(BJ)": {"ligand": "Me", "distances_Å": {"B–C": 1.599}, "bond_order": 0.96, "relaxed_force_constant_N_per_m": 330, "ligand's_intrinsic_charge_e": -0.19, "ligand's_Bader_charge_e": -0.67, "electronic_energy_to_part_the_unrelaxed_fragments_kJ_per_mol": 461, "their_relaxation_afterwards_kJ_per_mol": {"the rest": -77, "the ligand": -40}}, "ceilings_on_the_rate": {"method": "A rough ceiling, as no path was searched: the equilibrium constant, times the rate at which the two products would rejoin if every collision of hard spheres 5 Å across did so, and at most kT/h. A barrier to rejoining, a change of spin or the need to line up makes the real rate lower, perhaps by powers of ten. It's the forward rate alone, in the high-pressure limit, so a small molecule at a reactor's pressure can be far slower, and a surface far faster. The rates aren't checked against measurements, and an error of 10 kJ/mol changes one 8-fold at 300 °C. The methods share their entropies, whose error can be tenfold too, and isn't in the spread.", "200 °C": {"log10_of_the_rate_per_s": {"ωB97M-V": -18.2, "PBE0-D3(BJ)": -16.8, "r²SCAN-D4": -15.0, "ωB97M(2)": -18.8, "CCSD(T)": -18.0}, "spread_across_methods_in_powers_of_ten": 3.8, "in_ωB97M-V": {"set_by": "the products' parting", "ΔH_kJ_per_mol": 339, "log10_of_the_prefactor_of_exp(−ΔH/RT)_per_s": 19.3}}, "300 °C": {"log10_of_the_rate_per_s": {"ωB97M-V": -11.7, "PBE0-D3(BJ)": -10.5, "r²SCAN-D4": -9.1, "ωB97M(2)": -12.2, "CCSD(T)": -11.5}, "spread_across_methods_in_powers_of_ten": 3.1, "in_ωB97M-V": {"set_by": "the products' parting", "ΔH_kJ_per_mol": 339, "log10_of_the_prefactor_of_exp(−ΔH/RT)_per_s": 19.2}}, "400 °C": {"log10_of_the_rate_per_s": {"ωB97M-V": -7.1, "PBE0-D3(BJ)": -6.1, "r²SCAN-D4": -4.9, "ωB97M(2)": -7.5, "CCSD(T)": -7.0}, "spread_across_methods_in_powers_of_ten": 2.7, "in_ωB97M-V": {"set_by": "the products' parting", "ΔH_kJ_per_mol": 339, "log10_of_the_prefactor_of_exp(−ΔH/RT)_per_s": 19.2}}}, "species": [{"species": "BMe2(Me-amd)", "name": "(N,N'-dimethylacetamidinato)dimethylborane", "formula": "C6H15BN2", "spin": "singlet", "starts_relaxed": {"by the learned potential": 24, "by DFT, until clearly higher": 1}, "in_PBE0-D3(BJ)": {"bonds_to_the_centre": [{"ligand": "Me", "count": 2, "distances_Å": {"B–C": 1.599}, "bond_order": 0.96, "relaxed_force_constant_N_per_m": 330, "ligand's_intrinsic_charge_e": -0.19}, {"ligand": "Me-amd", "count": 1, "binds": "by 2 of its 2 possible donor atoms", "distances_Å": {"B–N": [1.608, 1.608]}, "sum_of_those_bonds'_orders": 1.47, "ligand's_intrinsic_charge_e": 0.08}], "angles_degrees": {"C–B–C": [117], "C–B–N": [113, 114], "N–B–N": [80]}, "centre's_charge_e": {"intrinsic": 0.3, "Bader": 2.05}, "dipole_moment_D": 3.77, "highest_filled_level_eV": -6.2, "orbital_gap_eV": 5.84, "zero_point_energy_kJ_per_mol": 551.5, "entropy_at_298_K_J_per_mol_K": 449, "strongest_harmonic_infrared_bands_[cm⁻¹,km/mol]": [[1078, 122], [1317, 136], [1635, 358], [3016, 187], [3093, 137]], "atoms_Å": "B 0.000 0.000 0.000; C -1.243 -0.715 0.707; H -0.915 -1.380 1.512; H -1.841 -1.314 0.013; H -1.911 0.021 1.167; C 0.963 0.876 0.928; H 0.409 1.674 1.432; H 1.777 1.348 0.369; H 1.413 0.266 1.717; C 1.901 -1.849 -0.989; N 0.797 -0.947 -1.027; C 0.337 -0.215 -2.023; C 0.542 -0.378 -3.484; N -0.384 0.698 -1.397; C -1.427 1.518 -1.920; H 2.775 -1.389 -0.514; H 1.641 -2.740 -0.415; H 2.192 -2.171 -1.992; H 1.382 -1.039 -3.691; H -0.351 -0.809 -3.943; H 0.729 0.587 -3.955; H -1.305 1.676 -2.995; H -2.416 1.075 -1.753; H -1.415 2.496 -1.434"}}, {"species": "BMe(Me-amd)", "name": "(N,N'-dimethylacetamidinato)(methyl)boron", "formula": "C5H12BN2", "spin": "doublet", "⟨S²⟩_in_ωB97M-V": 0.755, "starts_relaxed": {"by the learned potential": 24, "by DFT, until clearly higher": 1}, "in_PBE0-D3(BJ)": {"bonds_to_the_centre": [{"ligand": "Me", "count": 1, "distances_Å": {"B–C": 1.558}, "bond_order": 1.02, "relaxed_force_constant_N_per_m": 393, "ligand's_intrinsic_charge_e": -0.14}, {"ligand": "Me-amd", "count": 1, "binds": "by 2 of its 2 possible donor atoms", "distances_Å": {"B–N": [1.451, 1.451]}, "sum_of_those_bonds'_orders": 2.16, "ligand's_intrinsic_charge_e": -0.23}], "angles_degrees": {"C–B–N": [135], "N–B–N": [90]}, "centre's_charge_e": {"intrinsic": 0.37, "Bader": 2.09}, "centre's_intrinsic_spin_population": 0.23, "dipole_moment_D": 0.5, "highest_filled_level_eV": -4.25, "orbital_gap_eV": 3.6, "zero_point_energy_kJ_per_mol": 449.8, "entropy_at_298_K_J_per_mol_K": 428, "strongest_harmonic_infrared_bands_[cm⁻¹,km/mol]": [[1418, 289], [1551, 107], [2956, 64], [3004, 200], [3060, 73]], "atoms_Å": "B 0.000 0.000 0.000; C 0.381 -0.034 -1.510; H -0.492 0.182 -2.136; H 0.757 -1.012 -1.817; H 1.141 0.710 -1.754; C -0.509 -2.377 1.185; N -0.509 -0.971 0.950; C -0.624 0.065 1.891; C -0.327 -0.043 3.336; N -0.093 1.035 1.013; C -0.278 2.449 1.077; H 0.273 -2.690 1.888; H -1.471 -2.718 1.580; H -0.336 -2.897 0.242; H 0.737 -0.265 3.516; H -0.562 0.892 3.847; H -0.919 -0.835 3.797; H 0.262 2.918 0.253; H 0.122 2.861 2.008; H -1.332 2.743 1.004"}}, {"species": "Me", "name": "methyl radical", "formula": "CH3", "smiles": "[CH3]", "spin": "doublet", "⟨S²⟩_in_ωB97M-V": 0.753}], "run_times": ["search over shapes, conformers and spins, with the learned potential OrbMol-v2, 3 runs (4 to 24 atoms): 14 to 104 s each on 4 vCPUs (AMD EPYC).", "PBE0-D3(BJ) relaxations and vibrations, in the DFT code, 2 runs (20 to 24 atoms): 102 to 168 s each on 8 vCPUs (AMD EPYC).", "single points in four functionals, with PBE0's charges and bond orders, in the DFT code, 2 runs (20 to 24 atoms): 76 to 147 s each on 8 vCPUs (AMD EPYC).", "PBE0-D3(BJ) relaxations and vibrations, in the DFT code (4 atoms): 14 s on 4 vCPUs (Intel Xeon).", "single points in four functionals, with PBE0's charges and bond orders, in the DFT code (4 atoms): 15 s on 4 vCPUs (AMD EPYC).", "CCSD(T) in a triple-zeta basis, and MP2 in a quadruple-zeta one, in the DFT code, 2 runs (20 to 24 atoms): 420 to 966 s each on 32 vCPUs (AMD EPYC).", "CCSD(T) in a triple-zeta basis, and MP2 in a quadruple-zeta one, in the DFT code, in which at least one calculation stopped for want of memory (20 atoms): 131 s on 16 vCPUs (AMD EPYC).", "CCSD(T) in a triple-zeta basis, and MP2 in a quadruple-zeta one, in the DFT code (4 atoms): 4 s on 4 vCPUs (AMD EPYC).", "PBE0-D3(BJ) single points of the two unrelaxed fragments, in the DFT code (20 atoms): 9 s on 8 vCPUs (AMD EPYC)."]}